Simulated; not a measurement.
{"formula": "U4Ru7As6", "space_group": "Im-3m", "property": "Bader charges", "method": {"name": "r²SCAN, with Bader's analysis of the density", "program": "our DFT code", "known_error": "In our tests on over 100 crystals, our DFT code's and VASP's mean charges of an element differed by 0.01 e in the median, and by about 0.3 e at most, in perchlorates, where our DFT code's match a calculation with all the electrons."}, "notes": ["Sites are numbered by element in the order of the structure's list, and are given only where an element's atoms differ by 0.05 e or more.", "A Bader charge is not an oxidation state: in a salt it's usually smaller, and in an alloy it also counts how the atoms share the space.", "Our own script averages the atoms' charges, and gives any maximum of the density on a bond between two like atoms of a non-metal or metalloid to those atoms.", "Electrons between the atoms, as in an electride, count as an atom's unless the density has a maximum there.", "The values leave out spin–orbit coupling.", "The remaining notes are on the crystal's structure and ground state.", "A partly filled 5f shell has several states in r²SCAN, and a calculation can end in one that is up to 0.1 eV per atom above the lowest, with another gap and another ranking of the magnetic orders. In our tests, r²SCAN's volumes for metals with moments on uranium ran from 4% too small to 7% too large.", "DFT can miss strong correlation in the 5f bands of uranium, so the real states at the Fermi level may be quite different.", "r²SCAN can give a metal moments that are too large, or that the real one lacks, and can choose the wrong order."], "caution": "The crystal's structure or ground state is in some doubt; see the notes after the results.", "values": {"mean_charges_e": {"U": 1.57, "Ru": -0.35, "As": -0.64}, "charges_of_unlike_sites_e": {"Ru1": -0.12, "Ru2": -0.39}, "mean_basin_volumes_Å3": {"U": 18.3, "Ru": 16.3, "As": 17.3}}, "structure": {"cell": {"a": 8.349}, "sites": [["U", "8c", 0.25, 0.25, 0.25], ["Ru", "2a", 0, 0, 0], ["Ru", "12d", 0.25, 0, 0.5], ["As", "12e", 0.3132, 0, 0]], "relaxed_in": "r²SCAN", "starting_structure": "a measured one from the Crystallography Open Database"}, "ground_state": {"method": "r²SCAN", "program": "our DFT code", "energy_above_hull_meV_per_atom": 0, "magnetic_order": "antiferromagnetic"}, "notes_on_the_results": {"notes": ["The remaining notes are on the crystal's structure and ground state.", "The ground state's moments on uranium are the spins alone, without the orbital moments that spin–orbit coupling brings. The real moments on uranium, and their order, may be quite different, and in many such metals they vanish.", "Spin–orbit coupling takes the ground state's density of states at the Fermi level from 0.45 to 0.59 per eV per atom."]}, "run_times": {"this_property": ["Our DFT code, r²SCAN single point with Bader charges (34 atoms, 256 k-points, spin-polarised): 1.8 min on 16 vCPUs (AMD EPYC)."]}}